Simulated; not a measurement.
{"formula": "RbCaF3", "space_group": "Pm-3m", "property": "the volume at which its energy is least, and the bulk modulus", "method": {"name": "AFQMC on the volume, starting from the crystal as relaxed in r²SCAN", "program": "Our DFT code; VASP 6.6.1", "by_quantity": ["bulk modulus: AFQMC, under hydrostatic pressure; in a supercell of 5 atoms, carried to the infinite crystal by the RPA", "volume: AFQMC; in a supercell of 5 atoms, carried to the infinite crystal by the RPA"], "in_general": "Auxiliary-field quantum Monte Carlo (AFQMC), without a constraint, in a supercell of up to 168 electrons, carried to the infinite crystal by Hartree–Fock and the random-phase approximation (RPA). It takes three volumes, without vibrations. For twelve simple crystals its volumes lay 0.9% above the measurements in Goldzak et al. (2022) on average, and r²SCAN's 1.2%. Its bulk moduli missed by 2% (at most 8%), and r²SCAN's by 3%. Our DFT code does the random walk, with harder atomic datasets than a ground state's, at their own cutoff. VASP gives Hartree–Fock and the RPA. Our own scripts choose the supercells, extrapolate in the basis and the k-mesh, and add the parts.", "caveats": ["Our DFT code calculated the energy by auxiliary-field quantum Monte Carlo (AFQMC) at 15.94, 17.62 and 19.47 Å³ per atom, in a supercell of 5 atoms at one k-point, with a basis made from PBEsol's orbitals. VASP carried it to the infinite crystal by the random-phase approximation (RPA) on Hartree–Fock orbitals.", "The errors are judged from the walk's noise, and from our tests on other crystals against measurements and in larger supercells."]}, "notes": ["Our DFT code calculated the energy by auxiliary-field quantum Monte Carlo (AFQMC) at 15.94, 17.62 and 19.47 Å³ per atom, in a supercell of 5 atoms at one k-point, with a basis made from PBEsol's orbitals. VASP carried it to the infinite crystal by the random-phase approximation (RPA) on Hartree–Fock orbitals.", "The errors are judged from the walk's noise, and from our tests on other crystals against measurements and in larger supercells. The curve's shape is r²SCAN's: the volume takes only its slope from AFQMC, and the bulk modulus its curvature too."], "structure": {"cell": {"a": 4.45}, "sites": [["Rb", "1a", 0, 0, 0], ["Ca", "1b", 0.5, 0.5, 0.5], ["F", "3c", 0, 0.5, 0.5]], "relaxed_in": "r²SCAN", "starting_structure": "a measured one from the Crystallography Open Database"}, "values": {"volume_by_AFQMC_in_Å³_per_atom": 17.66, "correction_by_AFQMC_to_the_volume_in_%": 0.2, "bulk_modulus_by_AFQMC_in_GPa": 54}, "notes_on_the_results": {"notes": ["Volume by AFQMC: 17.66 ± 0.27 Å³ per atom, with the atoms at rest, which is 0.2% larger than r²SCAN's 17.62. That makes a = 4.453 ± 0.023 Å. The difference is no more than the error, so it doesn't settle which volume is the larger.", "Bulk modulus by AFQMC: 54 ± 6 GPa, at that volume. On the same path r²SCAN gives 55 GPa, at its own volume.", "From the smallest volume to the largest, AFQMC's energy changes by −8 meV per atom, and r²SCAN's by −5. Of AFQMC's, Hartree–Fock gives −71, the RPA's correlation 63 and the walk 1.", "Found in the same way, and set against r²SCAN's, the volume with Hartree–Fock alone is over 5% larger, and with the RPA on Hartree–Fock orbitals it is about the same."], "on_the_method": {"uncertainty_of_the_calculation": {"bulk modulus": "6.0 GPa", "volume": "0.27 Å³ per atom"}}}, "run_times": {"this_calculation": ["Our DFT code, PBEsol ground state (5 atoms, 3×3×3 k-mesh): 2 s on 4 vCPUs (Intel Xeon).", "Our DFT code, r²SCAN relaxation in a fixed cell, 3 runs (5 atoms, 500 k-points, 1 step): 3 to 4 s each on 4 vCPUs (AMD EPYC), summing to 10 s.", "Our DFT code, free-projection AFQMC energy with its PBEsol orbitals, 3 runs (5 atoms, 1 k-point, 36 correlated electrons, 117 orbitals): from 88 s (statistical error of 1.2 meV per atom) to 1.7 min (statistical error of 1.0 meV per atom) on 16 vCPUs (AMD EPYC), summing to 4.6 min."]}}